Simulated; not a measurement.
{"step": "CH3CH(CH3)OH* → CH3CH(CH3)O* + H*", "covered_by": "Cl*, 9 in the cell, or 8.0 a nm²", "face": "Mo(110)", "about": "Part of a network of reactions for the thermal atomic layer deposition of Mo on itself. The slab was cut from the crystal at rev-vdW-DF2's lattice (a = 3.149 Å), and is 6.7 Å thick, with its lowest 50% of atoms held. In rev-vdW-DF2's tests of this slab with Cl, CO and an adatom, a finer k-mesh than the energies' moved an energy of adsorption by up to 0.03 eV (1.5%), a wider cell (where the site was the same) by 0.02 eV (0.8%), and more held layers by 0.02 eV (0.9%), where the percentages are of those energies' mean size. ", "method": "Plane-wave PAW DFT in our DFT code. rev-vdW-DF2 made the structures and vibrations, from starts that learned potentials proposed, and r²SCAN+rVV10, optB88-vdW and RPBE are single points on those structures. optB88-vdW is close kin to rev-vdW-DF2, so their agreement shows little. RPBE has no dispersion, so it binds large fragments too weakly, to the slab and to each other. A star marks what is adsorbed. Energies are electronic, with no zero-point energy unless they say so. PET-MAD ran with D3 dispersion. The slab is Mo64, with its lowest 32 atoms held, in a cell of 1.12 nm² by 25 Å, with a dipole correction. Its k-mesh is 2×2 shifted for structures and 3×3 for energies, which are extrapolated from a Gaussian smearing of 0.2 eV. Each energy had a search for lower electronic states. rev-vdW-DF2's also tested for a magnet, and the other methods have spin only where it found one. In a bond or a structure the slab's atoms are marked (s) and the layer's (l), and z is from the slab's highest atom under the layer alone. Atoms count as bonded within 1.22 times the sum of their covalent radii plus 0.1 Å, and hollows of different stacking aren't told apart. Wavenumbers are with the slab held still, so by the reduced mass the stretch of a bond to one of its atoms is too low, by up to about half where that atom is much the lighter. The layer is held still too, so the stretch of a heavy atom's bond to one of its light atoms can be several times too low. The layer's copies are spectators, and whatever the equation names is added to them. Every structure has that same count, which stay whole on the slab but are arranged anew, and its energy is taken against the layer alone, as its own search arranged it, which needn't be the lowest way. What is added can squeeze the spectators into the rest of a small cell, which can cost more than on a wide face at this coverage. Only a metal atom that is added, bare or in a complex, may bond to spectators, and not if one of its ligands is their like. Any other bond to one counts as another species, and so as another step. Whether such a layer would form, or last at a process's temperature, isn't tested here. Each reactant and product is at its lowest found, in a cell of its own with the whole layer.", "the_layer_alone_in_rev-vdW-DF2": {"copies_by_their_bonds": {"Cl to 3 Mo": 8, "Cl to 4 Mo": 1}}, "search": "The learned potential PET-MAD began 18 scans and 40 guesses with the bonds half made, tried tops in 112 further arrangements of the spectators, and refined the lowest. DFT tried 3 of its lowest paths, and a lower one may exist. Moves between sites, of the spectators too, are taken to be faster than the step.", "known_errors": ["Against 15 barriers of small molecules on Ru, Rh, Ir and NiAl, derived from measurements (three are those of functionals that match molecular beams, one of them RPBE), the mean absolute error was 0.41 eV (46% of the mean size) in rev-vdW-DF2, 0.50 (55%) in r²SCAN+rVV10, 0.35 (39%) in optB88-vdW and 0.16 (18%) in RPBE. On average rev-vdW-DF2 put the 7 from the gas 0.56 eV (77%) too low, the 5 splittings on the surface 0.29 eV (31%) too low and the 3 recombinations 0.28 eV (22%) too high. In rev-vdW-DF2, 29 differences between them of over 0.2 eV (0.87 on average) were 58% off, and 86% had the right sign. So rev-vdW-DF2 missed our pass mark (0.2 eV and 25%, with differences under 50% off and 85% right in sign). RPBE met it. Trends between faces are barely tested. No measured case had a halogen, a precursor or a large ligand, or was on Mo or a silicide.", "That check is of clean faces. Among spectators only two values were checked, water's binding among O on Ru and CO's barrier to burning among O on Rh (with 0.44 of a layer, against the measured 0.5), and the mean absolute error was 0.18 eV (20% of the mean size) in rev-vdW-DF2, 0.33 (37%) in r²SCAN+rVV10, 0.18 (21%) in optB88-vdW and 0.27 (30%) in RPBE. These are too few for a pass.", "A lower arrangement may exist. A fragment that is no step's reactant has seldom had such a start.", "Of 161 random states and tops on covered faces, a search twice as long from another seed found one lower by over 0.1 eV for 29 (18%), by 1.12 eV at most, and only a higher one for 25. It found one for 1 of the 2 that had none.", "In 14 random cases with no spin in the narrower cells, VASP's r²SCAN+rVV10 gave the saddles' heights over their two ends within 0.008 eV of this program's on average (1.0% of their mean size), and 0.04 eV at worst."], "outcome": "The top is a saddle that was converged on DFT's forces, with a negative curvature along its mode. DFT relaxations from its two sides gave the structures before and after it. Those could stop at 0.05 eV/Å, so either may be a shelf and no true minimum.", "top_above_the_reactants_eV": {"covered": {"rev-vdW-DF2": 0.68, "r²SCAN+rVV10": 0.6, "optB88-vdW": 0.8, "RPBE": 0.97, "range": "0.37 eV, 49% of their mean size (0.20 eV without RPBE)"}, "clean": {"rev-vdW-DF2": 0.28, "r²SCAN+rVV10": 0.29, "optB88-vdW": 0.3, "RPBE": 0.37}}, "top_above_the_free_molecule_eV": {"covered": {"rev-vdW-DF2": 0.21, "r²SCAN+rVV10": 0.11, "optB88-vdW": 0.18, "RPBE": 1.65, "range": "1.54 eV, 287% of their mean size (0.10 eV without RPBE)", "signs": "agree"}, "clean": {"rev-vdW-DF2": -0.75, "r²SCAN+rVV10": -0.9, "optB88-vdW": -0.78, "RPBE": 0.24}}, "rise_of_the_top_from_the_clean_face_eV": {"rev-vdW-DF2": 0.96, "r²SCAN+rVV10": 1.01, "optB88-vdW": 0.96, "RPBE": 1.42, "range": "0.46 eV, 42% of their mean size (0.05 eV without RPBE)", "signs": "agree"}, "rates": {"about": "By transition-state theory, at kT/h over the highest in free energy of the top and the two sides, with no tunnelling, diffusion or count of equivalent paths. Where two fragments meet, a constant is per site, and is to be multiplied by both coverages. The adsorbate's atoms vibrate harmonically on a rigid slab, with imaginary modes and those under 50 cm⁻¹ raised to that, which understates the entropy of what is loosely bound. They leave out the layer's own vibrations and the entropy of its arrangements. The products apart have no energy here, so no rise to them is counted.", "°C": [200, 300, 400], "forward": {"rev-vdW-DF2_zero_point_change_to_the_top_eV": -0.19, "rev-vdW-DF2_prefactor_over_the_top_at_300_°C_per_s": "5.2e+12", "log10_rate_constant_per_s": {"rev-vdW-DF2": [7.4, 8.4, 9.1], "r²SCAN+rVV10": [8.3, 9.1, 9.7], "optB88-vdW": [6.2, 7.3, 8.2], "RPBE": [4.3, 5.8, 6.9], "range": [4.0, 3.3, 2.8], "range_without_RPBE": [2.1, 1.8, 1.5]}}, "from_the_gas": {"about": "Of an ideal gas that is trapped at every collision, and then either leaves or takes this step, on 15 sites a nm². It assumes a free way to where the path begins, which may be a ready hole in the layer, so the real chance may be orders of magnitude lower.", "collisions_per_site_and_s_at_10_Pa": [10000.0, 9500.0, 8700.0], "log10_chance_per_collision_if_the_way_in_is_free": {"rev-vdW-DF2": [-6.1, -5.8, -5.6], "r²SCAN+rVV10": [-5.0, -4.9, -4.8], "optB88-vdW": [-5.7, -5.5, -5.3], "RPBE": [-21.5, -18.5, -16.4], "range": [16.5, 13.6, 11.6], "range_without_RPBE": [1.1, 0.9, 0.8]}}}, "in_rev-vdW-DF2": {"apart": {"CH3CH(CH3)OH*": "O to 1 Mo", "H*": "H to 3 Mo"}, "along_the_path": {"before": {"eV_against_the_top_on_the_structures_mesh": -0.46, "parting_O11–H12_Å": 0.99, "bonded": "O to 1 Mo"}, "top": {"eV_against_the_top_on_the_structures_mesh": 0.0, "parting_O11–H12_Å": 1.25, "bonded": "O to 2 Mo; H to 1 Mo"}, "after": {"eV_against_the_top_on_the_structures_mesh": -0.78, "parting_O11–H12_Å": 2.25, "bonded": "O to 2 Mo; H to 2 Mo"}}, "at_the_top": {"bonds_to_the_slab_Å": {"O11–Mo(s)": [2.31, 2.38], "H12–Mo(s)": [2.1]}, "own_bonds_Å": {"C1–C5": 1.52, "C5–C7": 1.52, "C5–O11": 1.48, "O11–H12": 1.25}, "bader_charge_e": -0.39, "bader_charges_e": {"C1": 0.03, "C5": 0.42, "C7": 0.02, "O11": -1.04}, "work_function_eV": {"the_layer_alone": 4.59, "with_it": 4.14}, "wavenumbers_cm-1": "1153i 94 98 111 139 201 231 254 300 395 420 491 756 840 884 907 915 1078 1124 1140 1200 1317 1331 1351 1368 1427 1430 1440 1453 2908 2950 2954 3013 3018 3043 3046", "to_the_nearest_spectators_Å": ["H10–Cl(l) 2.67", "H3–Cl(l) 2.74", "H6–Cl(l) 2.83"], "structure_Å": "C1 0.00 0.00 3.93; H2 0.25 -0.23 4.97; H3 0.63 0.83 3.60; H4 -1.05 0.31 3.88; C5 0.23 -1.24 3.09; H6 1.30 -1.52 3.15; C7 -0.61 -2.42 3.55; H8 -0.26 -2.75 4.54; H9 -1.67 -2.14 3.63; H10 -0.53 -3.26 2.85; O11 0.02 -0.97 1.66; H12 1.10 -0.98 1.02; Mo(s) -1.07 0.37 0.02; Mo(s) -0.19 -2.08 -0.36; Mo(s) 1.64 0.47 -0.38; Cl(l) -0.71 -5.66 1.69; Cl(l) 2.29 1.86 1.67; Cl(l) 2.03 -3.77 1.59"}}, "notes": ["In RPBE the reactant lies above the free molecule at this structure, so barriers and rates from that state mean little there."], "doubts": ["The barrier to getting through the layer from the gas has no estimate here, and may be what limits this step."], "run_times": ["a search for a fragment's layers with the learned potential PET-MAD (80 atoms): 1,005 s on 16 vCPUs (AMD EPYC).", "anneals by molecular dynamics, and relaxations with a learned potential, and not DFT (73 atoms): 76 s on one shared H100.", "relaxations with a learned potential, and not DFT (73 atoms): 2 s on one shared H100.", "rev-vdW-DF2 relaxation of a slab in our DFT code, 5 runs (73 atoms): 45 to 200 s each on 16 vCPUs (AMD EPYC, Intel Xeon).", "rev-vdW-DF2 single point on a slab in our DFT code, with a search for lower electronic states, 4 runs (73 to 85 atoms): 20 to 549 s each on 16 vCPUs (AMD EPYC, Intel Xeon).", "a search for a fragment's poses with the learned potential PET-MAD (76 atoms): 435 s on 16 vCPUs (AMD EPYC).", "a search for a step's saddles with the learned potential PET-MAD, 2 runs (76 to 85 atoms): 920 to 3,089 s each on 16 vCPUs (AMD EPYC, Intel Xeon).", "a search for a fragment's poses among spectators with the learned potential PET-MAD (85 atoms): 307 s on 16 vCPUs (Intel Xeon).", "rev-vdW-DF2 search for a saddle and its ends in our DFT code, with the learned potential PET-MAD choosing the steps (85 atoms): 1,247 s on 16 vCPUs (AMD EPYC).", "r²SCAN+rVV10 single point on a slab in our DFT code, with a search for lower electronic states, 2 runs (73 to 85 atoms): 122 to 189 s each on 16 vCPUs (AMD EPYC).", "optB88-vdW single point on a slab in our DFT code, with a search for lower electronic states, 2 runs (73 to 85 atoms): 48 to 110 s each on 16 vCPUs (AMD EPYC).", "RPBE single point on a slab in our DFT code, with a search for lower electronic states, 2 runs (73 to 85 atoms): 36 to 48 s each on 16 vCPUs (AMD EPYC).", "rev-vdW-DF2 force constants of an adsorbate by finite differences in our DFT code, 2 runs (85 atoms): 496 to 655 s each on 16 vCPUs (AMD EPYC)."]}